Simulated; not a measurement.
{"formula": "Mg3N2", "space_group": "C2/m", "property": "electric field gradients and quadrupole couplings", "method": {"name": "r²SCAN", "program": "dft", "known_error": "In our tests on 74 crystals, 83 quadrupole couplings of various elements lay typically 10% from the measured ones, and within 25% four times in five, though small ones can be far off."}, "notes": ["The gradients are for atoms at rest. Vzz is the tensor's principal value of largest size. A coupling is the size of eQVzz/h, for the isotope's tabulated quadrupole moment Q (Stone, IAEA, INDC(NDS)-0833, 2021). A site's number counts its element's sites in the structure's order.", "The remaining notes are on the crystal's structure and ground state.", "The gap in r²SCAN is typically 20 to 30% too narrow, by our tests."], "caution": "Some of these results are doubtful; see the notes after them.", "values": {"sites": {"Mg1": {"Vzz_1e21_V_per_m2": 1.93, "asymmetry": 0.04, "isotope": "25Mg", "quadrupole_coupling_size_MHz": 9.28, "highest_NQR_line_MHz": 2.78}, "Mg2": {"Vzz_1e21_V_per_m2": 2.6, "asymmetry": 0.15, "isotope": "25Mg", "quadrupole_coupling_size_MHz": 12.5, "highest_NQR_line_MHz": 3.73}, "Mg3": {"Vzz_1e21_V_per_m2": 2.96, "asymmetry": 0.6, "isotope": "25Mg", "quadrupole_coupling_size_MHz": 14.2, "highest_NQR_line_MHz": 4.02}, "Mg4": {"Vzz_1e21_V_per_m2": -1.49, "asymmetry": 0.05, "isotope": "25Mg", "quadrupole_coupling_size_MHz": 7.16, "highest_NQR_line_MHz": 2.15}, "Mg5": {"Vzz_1e21_V_per_m2": 0.4, "asymmetry": 0.78, "isotope": "25Mg", "quadrupole_coupling_size_MHz": 1.91, "highest_NQR_line_MHz": 0.524}, "N1": {"Vzz_1e21_V_per_m2": 1.42, "asymmetry": 0.92, "Vzz_axis": "at 57° to its shortest bond (to Mg)", "isotope": "14N", "quadrupole_coupling_size_MHz": 0.704, "highest_NQR_line_MHz": 0.69}, "N2": {"Vzz_1e21_V_per_m2": 1.63, "asymmetry": 0.14, "Vzz_axis": "at 73° to its shortest bond (to Mg)", "isotope": "14N", "quadrupole_coupling_size_MHz": 0.807, "highest_NQR_line_MHz": 0.633}, "N3": {"Vzz_1e21_V_per_m2": 1.38, "asymmetry": 0.35, "Vzz_axis": "at 72° to its shortest bond (to Mg)", "isotope": "14N", "quadrupole_coupling_size_MHz": 0.682, "highest_NQR_line_MHz": 0.571}}}, "structure": {"cell": {"a": 13.246, "b": 3.284, "c": 8.076, "beta": 100.74}, "sites": [["Mg", "2a", 0, 0, 0], ["Mg", "4i", 0.0353, 0, 0.6647], ["Mg", "4i", 0.2901, 0, 0.3782], ["Mg", "4i", 0.3277, 0, 0.0306], ["Mg", "4i", 0.3771, 0, 0.7188], ["N", "4i", 0.1358, 0, 0.4873], ["N", "4i", 0.1896, 0, 0.1371], ["N", "4i", 0.4677, 0, 0.182]], "relaxed_in": "r²SCAN", "starting_structure": "a calculated one from the Alexandria database"}, "ground_state": {"method": "r²SCAN", "program": "dft", "energy_above_hull_meV_per_atom": 92, "magnetic_order": "none"}, "notes_on_the_results": {"notes": ["By Löwdin's projections, N1's p orbital along the axis of Vzz holds 1.66 electrons, and the two across it 1.69 each on average; N2's p orbital along the axis of Vzz holds 1.66 electrons, and the two across it 1.70 each on average; N3's p orbital along the axis of Vzz holds 1.68 electrons, and the two across it 1.71 each on average. These counts move charge from anions to cations, so they compare only between sites with like neighbours, and to about 0.03 electron. In our tests an imbalance of under 0.2 electron followed the gradient poorly.", "Where the asymmetry is near 1, Vzz's sign and axis say little.", "The remaining notes are on the crystal's structure and ground state.", "The crystal lies 92 meV per atom above another structure of this formula, one from the Materials Project in space group Ia-3."]}, "run_times": {"this_property": ["r²SCAN single point with electric field gradients (15 atoms, 240 k-points): 6 s on 16 vCPUs (AMD EPYC).", "r²SCAN single point (15 atoms, 240 k-points): 8 s on 16 vCPUs (AMD EPYC).", "Together these used 3.7 vCPU-minutes."]}}